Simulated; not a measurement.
{"formula": "Y3Sn4", "space_group": "Cmcm", "property": "Bader charges", "method": {"name": "r²SCAN, with Bader's analysis of the density", "program": "our DFT code", "known_error": "In our tests on over 100 crystals, our DFT code's and VASP's mean charges of an element differed by 0.01 e in the median, and by about 0.3 e at most, in perchlorates, where our DFT code's match a calculation with all the electrons."}, "notes": ["Sites are numbered by element in the order of the structure's list, and are given only where an element's atoms differ by 0.05 e or more.", "A Bader charge is not an oxidation state: in a salt it's usually smaller, and in an alloy it also counts how the atoms share the space.", "Our own script averages the atoms' charges, and gives any maximum of the density on a bond between two like atoms of a non-metal or metalloid to those atoms.", "Electrons between the atoms, as in an electride, count as an atom's unless the density has a maximum there.", "The values leave out spin–orbit coupling."], "structure": {"cell": {"a": 4.33, "b": 11.439, "c": 15.507}, "sites": [["Y", "4c", 0, 0.0629, 0.25], ["Y", "8f", 0, 0.3369, 0.0973], ["Sn", "4a", 0, 0, 0], ["Sn", "4c", 0, 0.7963, 0.25], ["Sn", "8f", 0, 0.3725, 0.6081]], "relaxed_in": "r²SCAN", "starting_structure": "a calculated one, made by putting other elements into a structure from the Materials Project or the Crystallography Open Database and relaxing it with the learned potential PET-OMat"}, "values": {"mean_charges_e": {"Y": 1.58, "Sn": -1.19}, "charges_of_unlike_sites_e": {"Sn1": -0.71, "Sn2": -1.36, "Sn3": -1.34}, "mean_basin_volumes_Å3": {"Y": 18.1, "Sn": 34.5}}, "ground_state": {"method": "r²SCAN", "program": "our DFT code", "energy_above_hull_meV_per_atom": 13, "magnetic_order": "none"}, "run_times": {"this_property": ["Our DFT code, r²SCAN single point with Bader charges (14 atoms, 288 k-points): 13 s on 16 vCPUs (AMD EPYC)."]}}